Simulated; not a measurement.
{"formula": "NaLaFeWO6", "space_group": "P2_1", "property": "altermagnetism and spin splitting", "method": {"name": "r²SCAN+U (U = 2.5 eV on Fe and 3 eV on W)", "program": "dft", "known_error": "Its classing of a given order agreed with a second analysis for all 137 antiferromagnets in our tests, so it is as sure as the calculated order and structure."}, "notes": ["In the calculated order, spins are opposed in half of the Fe–Fe pairs at 5.52 Å and in all at 5.59 Å. The real crystal's pattern can be another.", "The values leave out spin–orbit coupling.", "The remaining notes are on the crystal's structure and ground state.", "In our tests on oxides, the gap in r²SCAN with a U missed measured ones by 0.5 eV on average, and was about as often too wide as too narrow.", "With spin–orbit coupling a gap in r²SCAN+U is usually too narrow, so it needn't be nearer the real one than the gap without.", "r²SCAN+U can choose the wrong magnetic order, or give one to a crystal that really has none."], "caution": "The crystal's structure or ground state is in some doubt; see the notes after the results.", "values": {"is_altermagnet": false, "largest_spin_moment_within_a_sphere_μB": 3.42, "best_other_order_less_best_altermagnet_meV_per_magnetic_atom": -2.6}, "structure": {"cell": {"a": 5.594, "b": 5.629, "c": 7.818, "beta": 90.08}, "sites": [["Na", "2a", 0.2411, 0, 0.4997], ["La", "2a", 0.2555, 0.9378, -0.0006], ["Fe", "2a", 0.2506, 0.47, 0.2545], ["W", "2a", 0.2489, 0.4728, 0.7312], ["O", "2a", 0.0198, 0.777, 0.2804], ["O", "2a", 0.0629, 0.7508, 0.718], ["O", "2a", 0.1717, 0.4879, 0.9963], ["O", "2a", 0.3349, 0.4523, 0.507], ["O", "2a", 0.4556, 0.2117, 0.8018], ["O", "2a", 0.485, 0.1786, 0.1981]], "relaxed_in": "r²SCAN+U (U = 2.5 eV on Fe and 3 eV on W)", "starting_structure": "a calculated one from the Materials Project"}, "ground_state": {"method": "r²SCAN+U", "program": "dft", "energy_above_hull_meV_per_atom": 0, "magnetic_order": "antiferromagnetic"}, "notes_on_the_results": {"notes": ["It isn't an altermagnet, since a translation takes one spin's atoms to the other's, which makes the two spins' bands the same at every k-point. Of the orders that were searched, the best altermagnet lies 2.6 meV per Fe higher. That compares the best order of each sort on the structure and k-points of the search's rougher runs, and so leaves out what each gains by relaxing.", "The remaining notes are on the crystal's structure and ground state.", "The lowest calculated mixture of competing phases rests on the fitted energy of Fe, with which that metal's compounds are usually off by 0.1 eV for each of its atoms, and seldom by over 0.3. Alloys and other metal-rich compounds of Fe are left out in r²SCAN+U, and one of them might lower the mixture.", "The ground state's band edges weren't searched for again with spin–orbit coupling, so its gap with that may be too wide."]}}